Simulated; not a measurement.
{"material": "amorphous Ge₂₀S₆₈Te₁₂", "family": "infrared chalcogenide glasses", "design": {"base": "S", "second": "Te", "second_percent": 12, "third": "Ge", "third_percent": 20, "fourth": null, "fourth_percent": 0}, "nominal_atomic_percent": {"Ge": 20.0, "S": 68.0, "Te": 12.0}, "method": "One cell of this glass, which learned potentials quenched from the melt and DFT then relaxed. One cell's values scatter about the glass's. The melts were cooled under a load, which was chosen to bring six trial glasses near their measured densities. So fast a quench leaves more disorder than a real glass has, and the composition may really crystallise or unmix. VASP then calculated the cells in r²SCAN+rVV10 at one k-point, without spin. A cell counts as relaxed if no force is over 0.15 eV/Å. A learned potential proposes how the ions follow a strain or a field, and directions in which it slides are pinned. That can leave one cell's modulus a fifth too high. The moduli are Voigt's averages, an upper bound. Neighbours are counted within 0.4 Å of the sum of their covalent radii but not across four-membered rings, and their means are over the atoms. The mean bond length averages each kind of bond's median. The formation energy is from the elements' crystals and molecules, whose runs had their own cutoff and k-meshes, with no correction. The electrons' responses are plain r²SCAN's. The spectrum is of independent electrons on a finer mesh, with the empty bands raised by HSE06's shift. Tauc's line is fitted where α is 100,000 to 400,000 per cm. The index is at 1550 nm, from that spectrum alone. The index leaves out the defects' absorption, below the Tauc gap or under 0.25 eV in r²SCAN. A nearly gapless cell's index can be a fifth from the others'.", "check_against_measurements": {"summary": "Against measurements on chalcogenide films and glasses, this method's mean error, and its root-mean-square error in a change, were: density 3% low and 4% (32 cases, and 1 with no value); Young's modulus 14% low and 20% (32 cases); index 7% high and 11% (18 cases); dielectric constant κ 4% high and 24% (8 cases, and 2 with no value); Tauc gap 22% low and 29% (27 cases). Over amorphous materials of all sorts, they were 1% high and 2% for 50 bond lengths, and 1% high and 13% for 53 coordination numbers. Between like materials the Tauc gap did no better than predicting no change. There were too few cases to judge dielectric constant κ. No formation energy or thermal conductivity was compared.", "properties": {"density": {"bar": "met", "least_change_taken_as_resolved": "10%"}, "Young's modulus": {"bar": "missed, with an error in a change of 20%, against a bar of 13% and 44% for predicting no change", "least_change_taken_as_resolved": "22%"}, "refractive index": {"bar": "missed, with an error in a change of 11%, against a bar of 3.5% and 22% for predicting no change", "least_change_taken_as_resolved": "13%"}, "mean bond length": {"bar": "missed, with an error in a change of 2.7% among films, against a bar of 2% and 22% for predicting no change", "least_change_taken_as_resolved": "4%"}, "mean coordination number": {"bar": "missed, with an error in a change of 13% (15% among films), against a bar of 10% and 69% for predicting no change", "least_change_taken_as_resolved": "17%"}}, "failed": {"Tauc gap, between like materials": "an error in a change of 29%, against a bar of 9% and 24% for predicting no change"}}, "atoms_in_the_cell": {"Ge": 20, "S": 68, "Te": 12}, "density_g_per_cm3": 3.098, "youngs_modulus_gpa": 15.952, "mean_coordination": 2.42, "mean_bond_length_angstrom": 2.262, "formation_energy_ev_per_atom": -0.126, "refractive_index": 2.407, "tauc_gap_ev": 1.481, "bulk_modulus_gpa": 11.569, "shear_modulus_gpa": 6.279, "hse06_gap_between_levels_at_gamma_ev": 0.505, "failures": ["It gave no response to a field. Its ε∞ was very uneven or far too large, as a level in the gap can make it, and is left out."], "structure_from_the_learned_potential": {"cubic_cell_side_angstrom": 14.117, "positions_angstrom": {"Ge": [[2.341, 14.061, 10.475], [7.738, 3.359, 13.77], [13.473, 4.857, 11.756], [10.608, 3.867, 1.242], [6.28, 4.28, 7.073], [9.914, 1.918, 8.473], [4.0, 2.01, 8.363], [7.138, 11.049, 8.492], [9.535, 5.3, 8.259], [1.167, 6.998, 9.969], [2.638, 2.276, 4.934], [5.402, 4.179, 4.336], [13.752, 5.212, 0.99], [3.739, 11.251, 4.106], [11.914, 7.545, 10.112], [3.184, 8.995, 9.761], [1.842, 10.38, 6.74], [6.905, 11.741, 5.036], [1.788, 13.752, 13.346], [9.442, 12.932, 6.917]], "S": [[0.792, 1.545, 7.935], [9.094, 12.593, 12.537], [3.35, 0.247, 0.764], [3.093, 10.176, 0.825], [2.439, 12.265, 11.785], [6.325, 10.35, 1.204], [1.209, 3.795, 5.686], [9.893, 7.282, 9.224], [4.697, 1.215, 13.711], [12.27, 8.813, 3.967], [11.843, 5.538, 2.071], [3.975, 2.907, 3.24], [8.983, 3.802, 2.759], [3.98, 1.14, 6.334], [11.678, 13.354, 7.006], [5.735, 3.289, 8.973], [2.285, 12.203, 5.551], [11.76, 2.088, 11.241], [10.444, 2.803, 6.452], [0.646, 7.13, 0.399], [1.976, 2.832, 8.972], [6.366, 5.724, 3.043], [11.857, 9.738, 10.494], [8.321, 0.476, 7.924], [4.796, 11.065, 0.061], [7.663, 6.0, 7.29], [0.095, 13.065, 0.494], [6.709, 11.97, 10.47], [0.891, 13.737, 8.805], [13.454, 6.742, 8.711], [12.256, 14.07, 3.45], [6.973, 2.999, 5.387], [13.855, 10.566, 7.657], [0.738, 7.881, 2.289], [4.409, 0.324, 9.766], [1.467, 5.395, 11.463], [7.14, 9.617, 4.661], [9.775, 10.344, 1.7], [1.233, 4.297, 2.201], [4.796, 9.056, 11.294], [9.139, 3.626, 9.677], [13.473, 3.62, 13.582], [9.628, 4.507, 13.461], [1.983, 8.608, 5.502], [11.44, 0.788, 9.752], [12.809, 3.538, 10.119], [5.403, 12.697, 3.682], [3.248, 10.765, 8.448], [6.275, 4.961, 13.114], [1.272, 9.0, 10.916], [2.33, 11.318, 2.35], [10.616, 0.662, 2.469], [4.478, 5.178, 6.12], [6.413, 8.91, 8.386], [11.055, 9.655, 5.38], [1.498, 1.369, 11.97], [1.306, 0.872, 3.812], [12.112, 6.605, 12.133], [11.212, 4.651, 6.912], [11.326, 1.724, 0.87], [8.083, 11.035, 11.729], [6.427, 8.231, 10.299], [9.331, 11.03, 8.037], [2.996, 7.024, 8.725], [8.866, 12.821, 4.774], [7.652, 1.653, 12.313], [7.755, 2.489, 1.761], [6.039, 12.304, 7.035]], "Te": [[4.625, 8.956, 4.986], [6.852, 8.149, 0.26], [12.174, 12.552, 13.312], [4.171, 4.678, 0.12], [13.356, 1.916, 4.549], [9.639, 8.611, 14.087], [1.219, 5.867, 4.021], [12.671, 11.496, 5.811], [12.48, 9.811, 12.902], [6.874, 13.918, 13.628], [12.112, 10.451, 2.063], [4.423, 6.714, 2.019]]}}, "structure_relaxed_by_dft": {"cubic_cell_side_angstrom": 14.041, "positions_angstrom": {"Ge": [[2.28, 13.962, 10.369], [7.715, 3.33, 13.731], [13.414, 4.829, 11.721], [10.598, 3.722, 1.327], [6.305, 4.209, 6.987], [9.88, 1.826, 8.462], [3.97, 1.999, 8.269], [7.11, 10.93, 8.411], [9.54, 5.197, 8.23], [1.139, 6.951, 9.876], [2.642, 2.309, 4.82], [5.448, 4.141, 4.237], [13.642, 5.255, 1.055], [3.684, 11.248, 4.088], [11.815, 7.506, 10.072], [3.139, 8.977, 9.726], [1.842, 10.378, 6.745], [6.86, 11.707, 4.977], [1.676, 13.647, 13.251], [9.365, 12.851, 6.861]], "S": [[0.769, 1.586, 7.83], [9.009, 12.24, 12.683], [3.252, 0.183, 0.742], [3.088, 10.176, 0.831], [2.355, 12.161, 11.68], [6.275, 10.443, 1.283], [1.267, 3.847, 5.624], [9.791, 7.174, 9.239], [4.541, 1.237, 13.644], [12.441, 8.842, 4.073], [11.808, 5.328, 2.313], [3.981, 2.936, 3.119], [8.949, 3.619, 2.812], [3.959, 1.137, 6.23], [11.576, 13.295, 7.029], [5.739, 3.239, 8.892], [2.234, 12.214, 5.547], [11.615, 2.122, 11.231], [10.432, 2.728, 6.44], [0.291, 7.286, 0.398], [1.96, 2.838, 8.891], [6.448, 5.697, 2.959], [11.643, 9.704, 10.438], [8.228, 0.435, 7.898], [4.775, 11.114, 0.067], [7.737, 5.899, 7.141], [13.986, 13.022, 0.43], [6.745, 11.891, 10.387], [0.82, 13.683, 8.696], [13.332, 6.713, 8.632], [12.202, 13.859, 3.478], [6.953, 2.886, 5.307], [13.782, 10.518, 7.652], [0.912, 7.988, 2.224], [4.359, 0.308, 9.69], [1.483, 5.346, 11.357], [7.105, 9.598, 4.533], [9.868, 10.185, 1.829], [1.346, 4.39, 2.085], [4.752, 9.028, 11.259], [9.048, 3.534, 9.639], [13.387, 3.631, 13.566], [9.662, 4.431, 13.462], [1.978, 8.602, 5.506], [11.43, 0.758, 9.771], [12.632, 3.566, 10.089], [5.336, 12.707, 3.655], [3.264, 10.763, 8.445], [6.383, 5.062, 13.07], [1.181, 8.965, 10.816], [2.276, 11.322, 2.323], [10.586, 0.516, 2.42], [4.541, 5.177, 6.012], [6.332, 8.81, 8.328], [11.064, 9.68, 5.333], [1.408, 1.338, 11.86], [1.336, 0.968, 3.592], [12.109, 6.621, 12.104], [11.27, 4.525, 6.956], [11.337, 1.607, 0.871], [7.974, 10.823, 11.696], [6.33, 8.126, 10.239], [9.282, 10.881, 7.883], [2.994, 7.014, 8.66], [8.813, 12.796, 4.705], [7.508, 1.669, 12.22], [7.685, 2.38, 1.757], [5.986, 12.223, 6.984]], "Te": [[4.583, 8.951, 4.959], [6.819, 8.255, 0.368], [11.864, 12.504, 13.194], [4.18, 4.88, 14.001], [13.276, 1.733, 4.583], [9.691, 8.489, 0.102], [1.34, 5.863, 3.985], [12.658, 11.507, 5.799], [12.308, 9.807, 12.834], [6.681, 13.868, 13.495], [12.234, 10.34, 2.086], [4.495, 6.749, 2.026]]}}, "run_times": ["melt and quench on a learned NEP in LAMMPS, and an anneal on PET-MAD-S 1.6, 6 runs (100 atoms): 1,073 to 1,387 s each on 4 vCPUs (AMD EPYC).", "r²SCAN+rVV10 relaxation in VASP, 6 runs (100 atoms): 364 to 1,328 s each on 16 vCPUs (AMD EPYC).", "r²SCAN response to a field in VASP, 4 runs (100 atoms): 2,244 to 4,289 s each on 16 vCPUs (AMD EPYC, Intel Xeon).", "r²SCAN+rVV10 force constants in VASP, 4 runs (100 atoms): 827 to 1,021 s each on 16 vCPUs (AMD EPYC).", "r²SCAN+rVV10 elastic constants in VASP, 6 runs (100 atoms): 718 to 1,726 s each on 16 vCPUs (AMD EPYC, Intel Xeon).", "HSE06 levels in VASP, 4 runs (100 atoms): 184 to 259 s each on 16 vCPUs (AMD EPYC, Intel Xeon).", "r²SCAN optical spectrum in VASP, 4 runs (100 atoms): 576 to 888 s each on 16 vCPUs (AMD EPYC, Intel Xeon)."]}